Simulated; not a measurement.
{"formula": "Li2LaNpO2Se2", "space_group": "P4mm", "property": "magnetic ordering temperature, exchange couplings and magnons", "method": {"name": "r²SCAN fit to collinear orders' energies, with a classical Monte Carlo", "program": "The DFT code and UppASD 6.0.2", "known_error": "Our tests had too few crystals with such spins to give its error."}, "notes": ["These values belong to the calculated collinear order, which may well not be the real one, and another order would have others.", "The couplings are from the energies of collinear orders, with the relaxed crystal held. 14 runs were made, in cells of up to 32 atoms. The k-meshes have 16 to 36 points.", "The Curie–Weiss temperature is much rougher than an ordering temperature, and can have the wrong sign where couplings compete.", "With the same couplings, quantum spins S would have mean-field and Curie–Weiss temperatures (S + 1)/S times as large as these classical ones.", "The remaining notes are on the crystal's structure and ground state.", "A partly filled 5f shell has several states in r²SCAN, and a calculation can end in one that is up to 0.1 eV per atom above the lowest, with another gap and another ranking of the magnetic orders.", "The ground state's moments on neptunium are the spins alone, without the orbital moments that spin–orbit coupling brings. The real moments on neptunium, and their order, may be quite different, or they may vanish.", "r²SCAN puts the filled 5f levels of neptunium too high and the empty ones too low, so the real gap may be much wider than r²SCAN's.", "With spin–orbit coupling a gap in r²SCAN is usually too narrow, so it needn't be nearer the real one than the gap without.", "r²SCAN can choose the wrong magnetic order, or give one to a crystal that really has none."], "caution": "Some of these results are doubtful; see the notes after them.", "structure": {"cell": {"a": 4.042, "c": 9.048}, "sites": [["Li", "2c", 0.5, 0, 0], ["La", "1a", 0, 0, 0.3693], ["Np", "1b", 0.5, 0.5, 0.6398], ["O", "2c", 0.5, 0, 0.5086], ["Se", "1a", 0, 0, 0.8314], ["Se", "1b", 0.5, 0.5, 0.1749]], "relaxed_in": "r²SCAN", "starting_structure": "a calculated one from the Open Quantum Materials Database"}, "values": {"neel_temperature_K": null}, "ground_state": {"method": "r²SCAN", "program": "dft", "energy_above_hull_meV_per_atom": 21, "magnetic_order": "antiferromagnetic"}, "notes_on_the_results": {"notes": ["Because of the f moments of Np, none of the figures below is given as a value.", "They are fitted to E = −Σ J e·e over pairs of unit vectors, so a positive J favours parallel spins. There are 4 couplings, out to 9.0 Å, which take in those of longer bonds. Of the couplings, 1 is too small to tell from none, and taken as none. The fit misses the energies by 0.05 meV per spin, where those energies span 5.7 meV per spin. The spins are Np 4.0 μB, by the orders' net moments. Spin–orbit coupling is left out, and the functional describes the f moments of Np badly, so what follows may be far from the truth. One of the orders lies 3.8 meV per spin below the calculated order.", "The chief couplings in meV, each with the first atom's number of such neighbours and how their spins lie: Np–Np −0.35 (4 at 4.04 Å, opposed), +0.29 (4 at 5.72 Å, parallel), −1.27 (4 at 8.08 Å, parallel).", "All of one atom's couplings add up to: Np −2.51 meV. In such a sum each counts as positive where it favours this order. In the model, parallel spins lie 1.4 meV per spin above this order, with the structure held.", "Cooled in UppASD, the model ends in a spiral or canted state, 3.8 meV per spin below this order. In that state the Np–Np pairs at 4.04 Å that are opposed in this order have a mean cosine of −0.09, and the Np–Np pairs at 8.08 Å that are parallel in this order have a mean cosine of −0.98.", "In a classical Monte Carlo (UppASD) the cooled state orders at 8.6 K, against 20 K in mean field. That state isn't the collinear order that was calculated. In one direction its order has next to no stiffness, since its layers or chains are hardly coupled or since couplings cancel, and a lone layer or chain of such spins never quite orders. So the Monte Carlo's figure is only an estimate: the temperature at which the order spreads across the finite sample that was simulated, or across one of its layers. Whether and where the real crystal orders would depend on its anisotropy and on quantum fluctuations, which are left out. The Curie–Weiss temperature is −21 K for these classical spins."]}, "run_times": {"this_property": ["r²SCAN single point, 13 runs (spin-polarised): from 49 s (16 atoms, 32 k-points) to 6.9 min (32 atoms, 16 k-points) on 4 vCPUs (Intel Xeon), summing to 28 min.", "r²SCAN single point (32 atoms, 16 k-points, spin-polarised): 2.8 min on 16 vCPUs (Intel Xeon).", "UppASD, classical Heisenberg Monte Carlo temperature scan with the model's ground state (2 spins and 12 couplings per cell, supercells of some thousands of spins): 92 s on 16 vCPUs (AMD EPYC).", "Together these used 3.0 vCPU-hours."]}}